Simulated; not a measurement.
{"formula": "Sc3CoGa3Sn2", "space_group": "P-62m", "property": "Mössbauer parameters", "of": {"nucleus": "119Sn"}, "method": {"name": "r²SCAN", "program": "dft", "known_error": "In our tests its isomer shifts missed 27 measured ones by 0.12 mm/s on average, and its splittings were typically a quarter off, and too large for tin(II)."}, "notes": ["The parameters are for atoms at rest. Velocities are for the γ ray of 23.87 keV. The splitting has the sign of eQVzz, for the excited level's tabulated quadrupole moment Q of −132 mb (Stone, IAEA, INDC(NDS)-0833, 2021).", "The isomer shift is against CaSnO₃ or SnO₂, from the density at the nucleus by a straight line that is fitted to the measured shifts of 27 sites. How well it ranks similar crystals hasn't been tested.", "Spin–orbit coupling is left out, which can move the gradients at and beside Sn. In our tests it moved some heavy elements' by next to nothing, and Bi's in Bi₂Se₃ by over half.", "The remaining notes are on the crystal's structure and ground state.", "r²SCAN puts the magnetic metals Cr, Fe and Co too low in energy beside many of their compounds, so one that has been made can seem unstable, most of all where that element is among its competing phases."], "values": {"sites": {"Sn": {"isomer_shift_mm_per_s": 1.78, "quadrupole_splitting_mm_per_s": 1.16, "Vzz_1e21_V_per_m2": -13.9, "asymmetry": 0, "Vzz_axis": "along c"}}}, "structure": {"cell": {"a": 6.982, "c": 4.046}, "sites": [["Sc", "3f", 0.3694, 0, 0], ["Co", "1a", 0, 0, 0], ["Ga", "3g", 0.7782, 0, 0.5], ["Sn", "2d", "1/3", "2/3", 0.5]], "relaxed_in": "r²SCAN", "starting_structure": "a calculated one from the Alexandria database"}, "ground_state": {"method": "r²SCAN", "program": "dft", "energy_above_hull_meV_per_atom": 38, "magnetic_order": "none"}, "notes_on_the_results": {"notes": ["By Löwdin's projections, Sn's valence shell holds 1.29 s and 3.15 p electrons, of which the p orbital along the axis of Vzz holds 1.20 electrons, and the two across it 0.97 each on average. These counts move charge from anions to cations, so they compare only between sites with like neighbours, and to about 0.03 electron. In our tests such counts followed large changes of a gradient, but not always those of about 10%. In a few test crystals an s electron was worth about +3.6 mm/s of shift, and a p electron −0.4."]}, "run_times": {"this_property": ["r²SCAN single point with electric field gradients (9 atoms, 2,880 k-points): 24 s on 16 vCPUs (AMD EPYC).", "r²SCAN single point with electric field gradients (9 atoms, 1,296 k-points): 51 s on 4 vCPUs (AMD EPYC).", "r²SCAN single point (9 atoms, 588 k-points): 35 s on 4 vCPUs (AMD EPYC).", "Together these used 12 vCPU-minutes."]}}